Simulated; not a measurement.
{"formula": "CuZn2F6", "space_group": "P4_2/mnm", "property": "magnetic ordering temperature, exchange couplings and magnons", "method": {"name": "r²SCAN+U (U = 3 eV on Cu) fit to collinear orders' energies, with a classical Monte Carlo", "program": "The DFT code and UppASD 6.0.2", "known_error": "Our tests had too few crystals with such spins to give its error."}, "notes": ["The couplings are from the energies of collinear orders, with the relaxed crystal held. 10 runs were made, in cells of up to 36 atoms. The k-meshes have 24 to 75 points.", "The Curie–Weiss temperature is much rougher than an ordering temperature, and can have the wrong sign where couplings compete.", "With the same couplings, quantum spins S would have mean-field and Curie–Weiss temperatures (S + 1)/S times as large as these classical ones.", "With a U the couplings and magnons may still be too strong. Classical spins order too low, which can hide that in the temperature.", "The remaining notes are on the crystal's structure and ground state.", "In our tests on five chlorides and bromides, the gap in r²SCAN with a U was up to 1.5 eV too narrow. We have tested no fluoride, whose gap may be several eV too narrow.", "r²SCAN+U can choose the wrong magnetic order, or give one to a crystal that really has none."], "caution": "Some of these results are doubtful; see the notes after them.", "structure": {"cell": {"a": 4.622, "c": 9.585}, "sites": [["Cu", "2a", 0, 0, 0], ["Zn", "4e", 0, 0, 0.3326], ["F", "4f", 0.2944, 0.2944, 0], ["F", "8j", 0.3006, 0.3006, 0.3316]], "relaxed_in": "r²SCAN+U (U = 3 eV on Cu)", "starting_structure": "a calculated one from the Alexandria database"}, "values": {"neel_temperature_K": null}, "ground_state": {"method": "r²SCAN+U", "program": "dft", "energy_above_hull_meV_per_atom": 12, "magnetic_order": "antiferromagnetic"}, "notes_on_the_results": {"notes": ["Without a U, this fit gave KCuF₃ five times its measured temperature, so with spins on Cu none of the figures below is given as a value.", "They are fitted to E = −Σ J e·e over pairs of unit vectors, so a positive J favours parallel spins. There are 3 couplings, out to 6.5 Å, which take in those of longer bonds. The fit misses the energies by 0.00 meV per spin, where those energies span 1.4 meV per spin. The spins are Cu 1.0 μB, by the orders' net moments.", "The chief couplings in meV, each with the first atom's number of such neighbours and how their spins lie: Cu–Cu −0.08 (4 at 4.62 Å, half opposed), +0.01 (8 at 5.80 Å, half opposed), −0.60 (2 at 6.54 Å, opposed).", "All of one atom's couplings add up to: Cu +1.19 meV. In such a sum each counts as positive where it favours this order. In the model, parallel spins lie 1.3 meV per spin above this order, with the structure held.", "This order isn't quite stable in the model, but cooling it in UppASD finds nothing that is lower by a thousandth of its energy.", "In a classical Monte Carlo (UppASD) it orders at 0.48 K, against 4.6 K in mean field. In one direction its order has next to no stiffness, since its layers or chains are hardly coupled or since couplings cancel, and a lone layer or chain of such spins never quite orders. So the Monte Carlo's figure is only an estimate: the temperature at which the order spreads across the finite sample that was simulated, or across one of its layers. Whether and where the real crystal orders would depend on its anisotropy and on quantum fluctuations, which are left out. The Curie–Weiss temperature is −5.6 K.", "Magnons, by UppASD's linear spin-wave theory without anisotropy: their band is 2.7 meV wide, and the lowest branch's long waves travel at up to 1.6 km/s. Another branch, with little or no gap, reaches 2.0 km/s, by the same theory in our own scripts. The second is taken as the magnons' speed."]}, "run_times": {"this_property": ["r²SCAN+U single point, 7 runs (spin-polarised): from 21 s (18 atoms, 75 k-points) to 52 s (36 atoms, 24 k-points) on 4 vCPUs (AMD EPYC), summing to 4.7 min.", "r²SCAN+U single point, 3 runs (36 atoms, spin-polarised): from 15 s to 23 s (both of those: 36 k-points) on 16 vCPUs (AMD EPYC), summing to 56 s.", "UppASD, classical Heisenberg Monte Carlo temperature scan with the model's ground state and spin waves (4 spins and 28 couplings per cell, supercells of some thousands of spins): 34 s on 16 vCPUs (AMD EPYC).", "Together these used 43 vCPU-minutes."]}}